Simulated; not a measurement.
{"material": "amorphous P₀.₇Hf₀.₃O₂.₃₅ on 4H-SiC", "family": "amorphous insulators on GaN and silicon carbide", "design": {"channel": "4H-SiC", "host": "P", "guest": "Hf", "share": 0.3, "nitrogen": 0}, "what": "one periodic stack of amorphous P₀.₇Hf₀.₃O₂.₃₅ and 4H-SiC(0001), with two interfaces", "formula": "Hf9C120H24O80P20Si120", "method": "Quenched from the melt with the learned potential PET-MAD, and partly relaxed in r²SCAN with the channel's inner planes held. The barriers use this stack's line-up, HSE06 edges for the channel, and dielectric-dependent PBE0 edges for the vibrating glass. The channel is two mirrored halves, whose backs are capped with hydrogen and face each other across a gap.", "check_against_measurements": {"summary": "Barriers for holes were compared with 18 photoemission values from three groups, mostly of simple oxides on GaN. A change of insulator within one group's values was 0.63 eV off, against 1.03 eV for predicting no change, but among the metal oxides alone it was hardly better than predicting no change. Barriers for electrons failed the same check (1.6 eV off, no better than no change), and oxynitrides, the interface's own dipole and the other properties are unchecked.", "properties": {"barrier for holes": {"bar": "missed, with an error in a change of 0.63 eV, where 0.5 was allowed and predicting no change gives 1.03", "least_change_taken_as_resolved": "0.65 eV"}}, "failed": {"barrier for electrons": "an error in a change of 1.63 eV, against a bar of 0.50 and 1.60 for predicting no change"}}, "known_limit": "Against 12 measured cases on GaN and SiC, ten of this method's conduction edges were within about 0.8 eV, as often high as low. MgO's was about 3 eV too low, and that of an oxide of Al and Ti 1.5 eV too high. So a change in the barrier for electrons between insulators was no better than predicting none.", "caveats": ["By our own rule, a cell is partly crystallised if its cations' strongest Bragg peak is over half a perfect crystal's. Glassy ones have 0.15 to 0.4 of it, and some lie between.", "The hybrid's gaps of these glasses can miss those of real films by about 2 eV either way. Silica's is 9.9 eV against a measured 8.9 (Afanas'ev and Stesmans, 2000), and MgO's barriers on GaN are 2.3 eV for holes and 0.1 for electrons, against a measured 1.2 and 2.8 (Supardan and colleagues, 2019)."], "quench_ps": 13.8, "partly_crystallised": false, "strongest_bragg_peak_of_the_cations": 0.201, "barriers_ev": {"electrons": 4.295, "holes": 1.476}, "r2scan_gap_at_one_k_point_ev": 1.521, "largest_force_left_ev_angstrom": 0.26, "structure_from_learned_potential": {"lattice_angstrom": [[9.228, 5.328, 0.0], [-9.228, 5.328, 0.0], [0.0, 0.0, 45.822]], "sites_fractional": [["Si", 0.9933, 0.4982, 0.5971], ["Si", 0.1668, 0.8376, 0.5976], ["Si", 0.9921, 0.9998, 0.6001], ["Si", 0.1655, 0.3345, 0.5984], ["Si", 0.3372, 0.6667, 0.5979], ["Si", 0.3319, 0.1638, 0.5966], ["Si", 0.499, 0.4984, 0.5969], ["Si", 0.6602, 0.833, 0.5978], ["Si", 0.4956, 0.0024, 0.5953], ["Si", 0.6694, 0.3365, 0.5959], ["Si", 0.8285, 0.6657, 0.6005], ["Si", 0.8303, 0.1697, 0.5966], ["C", 0.1659, 0.6665, 0.5867], ["C", 0.33, 0.9999, 0.582], ["C", 0.1638, 0.1661, 0.5859], ["C", 0.3314, 0.4986, 0.5841], ["C", 0.4966, 0.835, 0.5836], ["C", 0.4994, 0.3318, 0.5842], ["C", 0.6622, 0.6679, 0.5844], ["C", 0.8282, 0.0002, 0.5851], ["C", 0.6641, 0.1668, 0.583], ["C", 0.8326, 0.502, 0.5829], ["C", 0.9985, 0.836, 0.5859], ["C", 1.0, 0.3341, 0.584], ["Si", 0.1663, 0.6666, 0.5436], ["Si", 0.3324, 0.9999, 0.5419], ["Si", 0.1657, 0.1661, 0.5436], ["Si", 0.3329, 0.4998, 0.5429], ["Si", 0.4995, 0.8333, 0.5426], ["Si", 0.5002, 0.3332, 0.5427], ["Si", 0.6661, 0.6669, 0.5434], ["Si", 0.8324, 0.9996, 0.5433], ["Si", 0.6664, 0.1667, 0.5423], ["Si", 0.8333, 0.5007, 0.5426], ["Si", 0.9995, 0.834, 0.544], ["Si", 0.0002, 0.3335, 0.5428], ["C", 0.1667, 0.5, 0.5295], ["C", 0.3333, 0.8333, 0.5295], ["C", 0.1667, 1.0, 0.5295], ["C", 0.3333, 0.3333, 0.5295], ["C", 0.5, 0.6667, 0.5295], ["C", 0.5, 0.1667, 0.5295], ["C", 0.6667, 0.5, 0.5295], ["C", 0.8333, 0.8333, 0.5295], ["C", 0.6667, 1.0, 0.5295], ["C", 0.8333, 0.3333, 0.5295], ["C", 0.0, 0.6667, 0.5295], ["C", 0.0, 0.1667, 0.5295], ["Si", 0.1667, 0.5, 0.4882], ["Si", 0.3333, 0.8333, 0.4882], ["Si", 0.1667, 1.0, 0.4882], ["Si", 0.3333, 0.3333, 0.4882], ["Si", 0.5, 0.6667, 0.4882], ["Si", 0.5, 0.1667, 0.4882], ["Si", 0.6667, 0.5, 0.4882], ["Si", 0.8333, 0.8333, 0.4882], ["Si", 0.6667, 1.0, 0.4882], ["Si", 0.8333, 0.3333, 0.4882], ["Si", 0.0, 0.6667, 0.4882], ["Si", 0.0, 0.1667, 0.4882], ["C", 0.1667, 0.6667, 0.4744], ["C", 0.3333, 0.0, 0.4744], ["C", 0.1667, 0.1667, 0.4744], ["C", 0.3333, 0.5, 0.4744], ["C", 0.5, 0.8333, 0.4744], ["C", 0.5, 0.3333, 0.4744], ["C", 0.6667, 0.6667, 0.4744], ["C", 0.8333, 0.0, 0.4744], ["C", 0.6667, 0.1667, 0.4744], ["C", 0.8333, 0.5, 0.4744], ["C", 0.0, 0.8333, 0.4744], ["C", 0.0, 0.3333, 0.4744], ["Si", 0.1667, 0.6667, 0.4332], ["Si", 0.3333, 0.0, 0.4332], ["Si", 0.1667, 0.1667, 0.4332], ["Si", 0.3333, 0.5, 0.4332], ["Si", 0.5, 0.8333, 0.4332], ["Si", 0.5, 0.3333, 0.4332], ["Si", 0.6667, 0.6667, 0.4332], ["Si", 0.8333, 0.0, 0.4332], ["Si", 0.6667, 0.1667, 0.4332], ["Si", 0.8333, 0.5, 0.4332], ["Si", 0.0, 0.8333, 0.4332], ["Si", 0.0, 0.3333, 0.4332], ["C", 1.0, 0.5, 0.4196], ["C", 0.1667, 0.8333, 0.4196], ["C", 0.0, 0.0, 0.4196], ["C", 0.1667, 0.3333, 0.4196], ["C", 0.3333, 0.6667, 0.4196], ["C", 0.3333, 0.1667, 0.4196], ["C", 0.5, 0.5, 0.4196], ["C", 0.6667, 0.8333, 0.4196], ["C", 0.5, 1.0, 0.4196], ["C", 0.6667, 0.3333, 0.4196], ["C", 0.8333, 0.6667, 0.4196], ["C", 0.8333, 0.1667, 0.4196], ["Si", 1.0, 0.5, 0.3783], ["Si", 0.1667, 0.8333, 0.3783], ["Si", 0.0, 0.0, 0.3783], ["Si", 0.1667, 0.3333, 0.3783], ["Si", 0.3333, 0.6667, 0.3783], ["Si", 0.3333, 0.1667, 0.3783], ["Si", 0.5, 0.5, 0.3783], ["Si", 0.6667, 0.8333, 0.3783], ["Si", 0.5, 1.0, 0.3783], ["Si", 0.6667, 0.3333, 0.3783], ["Si", 0.8333, 0.6667, 0.3783], ["Si", 0.8333, 0.1667, 0.3783], ["C", 0.1667, 0.6667, 0.3645], ["C", 0.3333, 0.0, 0.3645], ["C", 0.1667, 0.1667, 0.3645], ["C", 0.3333, 0.5, 0.3645], ["C", 0.5, 0.8333, 0.3645], ["C", 0.5, 0.3333, 0.3645], ["C", 0.6667, 0.6667, 0.3645], ["C", 0.8333, 0.0, 0.3645], ["C", 0.6667, 0.1667, 0.3645], ["C", 0.8333, 0.5, 0.3645], ["C", 0.0, 0.8333, 0.3645], ["C", 0.0, 0.3333, 0.3645], ["H", 0.1667, 0.6667, 0.3411], ["H", 0.3333, 0.0, 0.3411], ["H", 0.1667, 0.1667, 0.3411], ["H", 0.3333, 0.5, 0.3411], ["H", 0.5, 0.8333, 0.3411], ["H", 0.5, 0.3333, 0.3411], ["H", 0.6667, 0.6667, 0.3411], ["H", 0.8333, 0.0, 0.3411], ["H", 0.6667, 0.1667, 0.3411], ["H", 0.8333, 0.5, 0.3411], ["H", 0.0, 0.8333, 0.3411], ["H", 0.0, 0.3333, 0.3411], ["Si", 0.0041, 0.5026, 0.9988], ["Si", 0.1675, 0.8362, 0.9994], ["Si", 0.0045, 0.0097, 0.9986], ["Si", 0.1676, 0.3379, 0.0018], ["Si", 0.3342, 0.6671, 0.9979], ["Si", 0.3368, 0.17, 0.0018], ["Si", 0.4996, 0.4965, 0.0004], ["Si", 0.6682, 0.8373, 0.9985], ["Si", 0.5024, 1.0, 0.9988], ["Si", 0.6649, 0.3314, 0.0023], ["Si", 0.835, 0.6693, 0.0001], ["Si", 0.8347, 0.1689, 0.9995], ["C", 0.1684, 0.6706, 0.013], ["C", 0.3349, 0.0012, 0.0127], ["C", 0.1697, 0.1694, 0.0138], ["C", 0.3375, 0.503, 0.0139], ["C", 0.5004, 0.8337, 0.013], ["C", 0.5008, 0.3343, 0.0157], ["C", 0.6667, 0.6672, 0.0121], ["C", 0.8365, 0.0024, 0.0132], ["C", 0.667, 0.1665, 0.0139], ["C", 0.8346, 0.5017, 0.0125], ["C", 0.0011, 0.8382, 0.0124], ["C", 0.9988, 0.3352, 0.0143], ["Si", 0.1673, 0.6675, 0.0544], ["Si", 0.3337, 0.9996, 0.0547], ["Si", 0.1667, 0.1667, 0.0552], ["Si", 0.3345, 0.5012, 0.0549], ["Si", 0.4999, 0.8333, 0.0543], ["Si", 0.4997, 0.3335, 0.056], ["Si", 0.6663, 0.6668, 0.0545], ["Si", 0.8341, 0.0006, 0.0545], ["Si", 0.6668, 0.1661, 0.055], ["Si", 0.834, 0.5004, 0.0547], ["Si", 0.0001, 0.8344, 0.0546], ["Si", 0.9993, 0.3337, 0.055], ["C", 0.1667, 0.5, 0.0686], ["C", 0.3333, 0.8333, 0.0686], ["C", 0.1667, 1.0, 0.0686], ["C", 0.3333, 0.3333, 0.0686], ["C", 0.5, 0.6667, 0.0686], ["C", 0.5, 0.1667, 0.0686], ["C", 0.6667, 0.5, 0.0686], ["C", 0.8333, 0.8333, 0.0686], ["C", 0.6667, 1.0, 0.0686], ["C", 0.8333, 0.3333, 0.0686], ["C", 0.0, 0.6667, 0.0686], ["C", 0.0, 0.1667, 0.0686], ["Si", 0.1667, 0.5, 0.1099], ["Si", 0.3333, 0.8333, 0.1099], ["Si", 0.1667, 1.0, 0.1099], ["Si", 0.3333, 0.3333, 0.1099], ["Si", 0.5, 0.6667, 0.1099], ["Si", 0.5, 0.1667, 0.1099], ["Si", 0.6667, 0.5, 0.1099], ["Si", 0.8333, 0.8333, 0.1099], ["Si", 0.6667, 1.0, 0.1099], ["Si", 0.8333, 0.3333, 0.1099], ["Si", 0.0, 0.6667, 0.1099], ["Si", 0.0, 0.1667, 0.1099], ["C", 0.1667, 0.6667, 0.1237], ["C", 0.3333, 0.0, 0.1237], ["C", 0.1667, 0.1667, 0.1237], ["C", 0.3333, 0.5, 0.1237], ["C", 0.5, 0.8333, 0.1237], ["C", 0.5, 0.3333, 0.1237], ["C", 0.6667, 0.6667, 0.1237], ["C", 0.8333, 0.0, 0.1237], ["C", 0.6667, 0.1667, 0.1237], ["C", 0.8333, 0.5, 0.1237], ["C", 0.0, 0.8333, 0.1237], ["C", 0.0, 0.3333, 0.1237], ["Si", 0.1667, 0.6667, 0.1649], ["Si", 0.3333, 0.0, 0.1649], ["Si", 0.1667, 0.1667, 0.1649], ["Si", 0.3333, 0.5, 0.1649], ["Si", 0.5, 0.8333, 0.1649], ["Si", 0.5, 0.3333, 0.1649], ["Si", 0.6667, 0.6667, 0.1649], ["Si", 0.8333, 0.0, 0.1649], ["Si", 0.6667, 0.1667, 0.1649], ["Si", 0.8333, 0.5, 0.1649], ["Si", 0.0, 0.8333, 0.1649], ["Si", 0.0, 0.3333, 0.1649], ["C", 1.0, 0.5, 0.1785], ["C", 0.1667, 0.8333, 0.1785], ["C", 0.0, 0.0, 0.1785], ["C", 0.1667, 0.3333, 0.1785], ["C", 0.3333, 0.6667, 0.1785], ["C", 0.3333, 0.1667, 0.1785], ["C", 0.5, 0.5, 0.1785], ["C", 0.6667, 0.8333, 0.1785], ["C", 0.5, 1.0, 0.1785], ["C", 0.6667, 0.3333, 0.1785], ["C", 0.8333, 0.6667, 0.1785], ["C", 0.8333, 0.1667, 0.1785], ["Si", 1.0, 0.5, 0.2198], ["Si", 0.1667, 0.8333, 0.2198], ["Si", 0.0, 0.0, 0.2198], ["Si", 0.1667, 0.3333, 0.2198], ["Si", 0.3333, 0.6667, 0.2198], ["Si", 0.3333, 0.1667, 0.2198], ["Si", 0.5, 0.5, 0.2198], ["Si", 0.6667, 0.8333, 0.2198], ["Si", 0.5, 1.0, 0.2198], ["Si", 0.6667, 0.3333, 0.2198], ["Si", 0.8333, 0.6667, 0.2198], ["Si", 0.8333, 0.1667, 0.2198], ["C", 0.1667, 0.6667, 0.2336], ["C", 0.3333, 0.0, 0.2336], ["C", 0.1667, 0.1667, 0.2336], ["C", 0.3333, 0.5, 0.2336], ["C", 0.5, 0.8333, 0.2336], ["C", 0.5, 0.3333, 0.2336], ["C", 0.6667, 0.6667, 0.2336], ["C", 0.8333, 0.0, 0.2336], ["C", 0.6667, 0.1667, 0.2336], ["C", 0.8333, 0.5, 0.2336], ["C", 0.0, 0.8333, 0.2336], ["C", 0.0, 0.3333, 0.2336], ["H", 0.1667, 0.6667, 0.2569], ["H", 0.3333, 0.0, 0.2569], ["H", 0.1667, 0.1667, 0.2569], ["H", 0.3333, 0.5, 0.2569], ["H", 0.5, 0.8333, 0.2569], ["H", 0.5, 0.3333, 0.2569], ["H", 0.6667, 0.6667, 0.2569], ["H", 0.8333, 0.0, 0.2569], ["H", 0.6667, 0.1667, 0.2569], ["H", 0.8333, 0.5, 0.2569], ["H", 0.0, 0.8333, 0.2569], ["H", 0.0, 0.3333, 0.2569], ["O", 0.5133, 0.2554, 0.7265], ["O", 0.161, 0.853, 0.9632], ["O", 0.8278, 0.1996, 0.6323], ["P", 0.498, 0.4839, 0.6656], ["O", 0.8134, 0.6529, 0.6339], ["P", 0.5025, 0.755, 0.655], ["O", 0.4359, 0.7669, 0.8639], ["O", 0.4715, 0.8362, 0.6761], ["O", 0.7139, 0.1568, 0.9054], ["O", 0.7944, 0.4913, 0.9264], ["O", 0.6925, 0.6248, 0.789], ["O", 0.4768, 0.4667, 0.6319], ["O", 0.3036, 0.0647, 0.7665], ["O", 0.0189, 0.9425, 0.7588], ["O", 0.3358, 0.1395, 0.6328], ["O", 0.1375, 0.9913, 0.9199], ["P", 0.2387, 0.3412, 0.846], ["P", 0.3402, 0.0051, 0.6464], ["O", 0.6325, 0.3191, 0.9664], ["O", 0.6288, 0.8579, 0.7841], ["O", 0.3196, 0.6491, 0.9632], ["O", 0.494, 0.9693, 0.7566], ["O", 0.0241, 0.0347, 0.9623], ["O", 0.8565, 0.5066, 0.8204], ["O", 0.5942, 0.0804, 0.7024], ["O", 0.3349, 0.402, 0.6772], ["O", 0.732, 0.7606, 0.8631], ["O", 0.9023, 0.0763, 0.7977], ["Hf", 0.1543, 0.4763, 0.9389], ["O", 0.537, 0.4194, 0.8279], ["O", 0.6902, 0.3312, 0.6318], ["O", 0.0835, 0.3668, 0.6852], ["O", 0.9598, 0.8861, 0.6818], ["O", 0.9141, 0.3105, 0.8118], ["Hf", 0.8345, 0.8657, 0.7829], ["O", 0.8441, 0.6823, 0.9637], ["O", 0.588, 0.4358, 0.6793], ["O", 0.9977, 0.3598, 0.9109], ["O", 0.3448, 0.0079, 0.6781], ["O", 0.4702, 0.4792, 0.7591], ["Hf", 0.7522, 0.6121, 0.8337], ["O", 0.9377, 0.0552, 0.9128], ["O", 0.5119, 0.3107, 0.9198], ["O", 0.5852, 0.3096, 0.7771], ["O", 0.7395, 0.5179, 0.8717], ["O", 0.2492, 0.3265, 0.8132], ["P", 0.4998, 0.3209, 0.952], ["O", 0.0961, 0.5362, 0.8389], ["P", 0.8261, 0.1415, 0.8144], ["O", 0.0045, 0.7292, 0.9197], ["P", 0.1709, 0.0554, 0.7493], ["O", 0.8647, 0.0669, 0.6814], ["O", 0.3777, 0.1619, 0.8189], ["O", 0.129, 0.1591, 0.6733], ["O", 0.206, 0.0228, 0.7188], ["O", 0.1671, 0.3413, 0.6344], ["O", 0.3602, 0.1897, 0.9651], ["Hf", 0.7912, 0.1719, 0.7096], ["O", 0.3302, 0.505, 0.853], ["O", 0.8544, 0.3507, 0.8624], ["O", 0.2038, 0.8682, 0.6334], ["O", 0.0155, 0.5095, 0.9637], ["P", 0.4524, 0.27, 0.8433], ["O", 0.5343, 0.2273, 0.8637], ["O", 0.1926, 0.2431, 0.9229], ["O", 0.755, 0.048, 0.7464], ["O", 0.6362, 0.8385, 0.6336], ["P", 0.6477, 0.3423, 0.7465], ["O", 0.2766, 0.8584, 0.9138], ["P", 0.3799, 0.6274, 0.878], ["O", 0.369, 0.6652, 0.6334], ["O", 0.3264, 0.2741, 0.8616], ["P", 0.8463, 0.6466, 0.9314], ["Hf", 0.3742, 0.2831, 0.7837], ["O", 0.9667, 0.0153, 0.6347], ["P", 0.0771, 0.0955, 0.9303], ["O", 0.6838, 0.1058, 0.7955], ["Hf", 0.4129, 0.043, 0.7231], ["P", 0.9411, 0.4414, 0.8347], ["P", 0.6332, 0.9874, 0.7698], ["Hf", 0.6967, 0.3438, 0.8926], ["O", 0.7919, 0.0915, 0.8454], ["O", 0.2689, 0.5714, 0.9018], ["O", 0.1631, 0.3443, 0.9674], ["P", 0.1706, 0.3207, 0.6687], ["O", 0.5409, 0.6467, 0.6707], ["O", 0.6633, 0.8738, 0.9045], ["O", 0.8196, 0.3301, 0.6778], ["O", 0.7057, 0.5084, 0.7408], ["O", 0.6998, 0.7349, 0.7433], ["Hf", 0.6684, 0.0073, 0.939], ["P", 0.632, 0.5887, 0.7576], ["O", 0.7695, 0.3146, 0.7388], ["O", 0.9646, 0.47, 0.633], ["P", 0.1612, 0.8626, 0.9295], ["O", 0.0887, 0.2636, 0.8582], ["O", 0.822, 0.1579, 0.9642], ["P", 0.6682, 0.7453, 0.8928], ["O", 0.8922, 0.8086, 0.8174], ["O", 0.7581, 0.7077, 0.9162], ["O", 0.2007, 0.2111, 0.7546], ["O", 0.512, 0.6086, 0.8933], ["Hf", 0.9056, 0.1981, 0.8855], ["O", 0.5027, 0.4621, 0.9635], ["P", 0.826, 0.3358, 0.6459], ["O", 0.5118, 0.0017, 0.9632], ["O", 0.4758, 0.0099, 0.6313], ["O", 0.6738, 0.8506, 0.9635], ["P", 0.9672, 0.0154, 0.6701]]}, "structure_after_r2scan": {"lattice_angstrom": [[9.228, 5.328, 0.0], [-9.228, 5.328, 0.0], [0.0, 0.0, 45.822]], "sites_fractional": [["Si", 0.9933, 0.4972, 0.5978], ["Si", 0.1677, 0.8366, 0.5977], ["Si", 0.996, 0.9967, 0.5999], ["Si", 0.164, 0.3323, 0.5988], ["Si", 0.3365, 0.6662, 0.5982], ["Si", 0.3334, 0.1639, 0.5962], ["Si", 0.4988, 0.4975, 0.5978], ["Si", 0.6599, 0.8337, 0.5991], ["Si", 0.4967, 0.0013, 0.5951], ["Si", 0.6703, 0.3356, 0.597], ["Si", 0.8285, 0.665, 0.6012], ["Si", 0.8313, 0.1691, 0.5976], ["C", 0.1659, 0.6653, 0.5869], ["C", 0.331, 0.9993, 0.5818], ["C", 0.1648, 0.1658, 0.5858], ["C", 0.331, 0.4976, 0.5849], ["C", 0.497, 0.8338, 0.5838], ["C", 0.5009, 0.3327, 0.5847], ["C", 0.6618, 0.668, 0.5854], ["C", 0.8299, 0.9995, 0.5863], ["C", 0.6653, 0.1663, 0.5834], ["C", 0.8326, 0.5014, 0.5835], ["C", 0.9991, 0.8333, 0.5856], ["C", 1.0, 0.3332, 0.5843], ["Si", 0.1662, 0.6662, 0.5437], ["Si", 0.3325, 0.9997, 0.5418], ["Si", 0.166, 0.1662, 0.5436], ["Si", 0.3328, 0.4996, 0.5433], ["Si", 0.4995, 0.8329, 0.5427], ["Si", 0.5009, 0.3335, 0.543], ["Si", 0.6658, 0.6671, 0.5439], ["Si", 0.8324, 0.9994, 0.5438], ["Si", 0.6668, 0.1668, 0.5426], ["Si", 0.8332, 0.5005, 0.5431], ["Si", 0.9997, 0.8332, 0.544], ["Si", 0.0, 0.3332, 0.5431], ["C", 0.1667, 0.5, 0.5295], ["C", 0.3333, 0.8333, 0.5295], ["C", 0.1667, 1.0, 0.5295], ["C", 0.3333, 0.3333, 0.5295], ["C", 0.5, 0.6667, 0.5295], ["C", 0.5, 0.1667, 0.5295], ["C", 0.6667, 0.5, 0.5295], ["C", 0.8333, 0.8333, 0.5295], ["C", 0.6667, 1.0, 0.5295], ["C", 0.8333, 0.3333, 0.5295], ["C", 0.0, 0.6667, 0.5295], ["C", 0.0, 0.1667, 0.5295], ["Si", 0.1667, 0.5, 0.4882], ["Si", 0.3333, 0.8333, 0.4882], ["Si", 0.1667, 1.0, 0.4882], ["Si", 0.3333, 0.3333, 0.4882], ["Si", 0.5, 0.6667, 0.4882], ["Si", 0.5, 0.1667, 0.4882], ["Si", 0.6667, 0.5, 0.4882], ["Si", 0.8333, 0.8333, 0.4882], ["Si", 0.6667, 1.0, 0.4882], ["Si", 0.8333, 0.3333, 0.4882], ["Si", 0.0, 0.6667, 0.4882], ["Si", 0.0, 0.1667, 0.4882], ["C", 0.1667, 0.6667, 0.4744], ["C", 0.3333, 0.0, 0.4744], ["C", 0.1667, 0.1667, 0.4744], ["C", 0.3333, 0.5, 0.4744], ["C", 0.5, 0.8333, 0.4744], ["C", 0.5, 0.3333, 0.4744], ["C", 0.6667, 0.6667, 0.4744], ["C", 0.8333, 0.0, 0.4744], ["C", 0.6667, 0.1667, 0.4744], ["C", 0.8333, 0.5, 0.4744], ["C", 0.0, 0.8333, 0.4744], ["C", 0.0, 0.3333, 0.4744], ["Si", 0.1667, 0.6667, 0.4332], ["Si", 0.3333, 0.0, 0.4332], ["Si", 0.1667, 0.1667, 0.4332], ["Si", 0.3333, 0.5, 0.4332], ["Si", 0.5, 0.8333, 0.4332], ["Si", 0.5, 0.3333, 0.4332], ["Si", 0.6667, 0.6667, 0.4332], ["Si", 0.8333, 0.0, 0.4332], ["Si", 0.6667, 0.1667, 0.4332], ["Si", 0.8333, 0.5, 0.4332], ["Si", 0.0, 0.8333, 0.4332], ["Si", 0.0, 0.3333, 0.4332], ["C", 1.0, 0.5, 0.4196], ["C", 0.1667, 0.8333, 0.4196], ["C", 0.0, 0.0, 0.4196], ["C", 0.1667, 0.3333, 0.4196], ["C", 0.3333, 0.6667, 0.4196], ["C", 0.3333, 0.1667, 0.4196], ["C", 0.5, 0.5, 0.4196], ["C", 0.6667, 0.8333, 0.4196], ["C", 0.5, 1.0, 0.4196], ["C", 0.6667, 0.3333, 0.4196], ["C", 0.8333, 0.6667, 0.4196], ["C", 0.8333, 0.1667, 0.4196], ["Si", 1.0, 0.5, 0.3783], ["Si", 0.1667, 0.8333, 0.3783], ["Si", 0.0, 0.0, 0.3783], ["Si", 0.1667, 0.3333, 0.3783], ["Si", 0.3333, 0.6667, 0.3783], ["Si", 0.3333, 0.1667, 0.3783], ["Si", 0.5, 0.5, 0.3783], ["Si", 0.6667, 0.8333, 0.3783], ["Si", 0.5, 1.0, 0.3783], ["Si", 0.6667, 0.3333, 0.3783], ["Si", 0.8333, 0.6667, 0.3783], ["Si", 0.8333, 0.1667, 0.3783], ["C", 0.1667, 0.6667, 0.3645], ["C", 0.3333, 0.0, 0.3645], ["C", 0.1667, 0.1667, 0.3645], ["C", 0.3333, 0.5, 0.3645], ["C", 0.5, 0.8333, 0.3645], ["C", 0.5, 0.3333, 0.3645], ["C", 0.6667, 0.6667, 0.3645], ["C", 0.8333, 0.0, 0.3645], ["C", 0.6667, 0.1667, 0.3645], ["C", 0.8333, 0.5, 0.3645], ["C", 0.0, 0.8333, 0.3645], ["C", 0.0, 0.3333, 0.3645], ["H", 0.1667, 0.6667, 0.3411], ["H", 0.3333, 0.0, 0.3411], ["H", 0.1667, 0.1667, 0.3411], ["H", 0.3333, 0.5, 0.3411], ["H", 0.5, 0.8333, 0.3411], ["H", 0.5, 0.3333, 0.3411], ["H", 0.6667, 0.6667, 0.3411], ["H", 0.8333, 0.0, 0.3411], ["H", 0.6667, 0.1667, 0.3411], ["H", 0.8333, 0.5, 0.3411], ["H", 0.0, 0.8333, 0.3411], ["H", 0.0, 0.3333, 0.3411], ["Si", 0.0031, 0.5, 0.9988], ["Si", 0.1665, 0.8356, 0.9995], ["Si", 0.0026, 0.0071, 0.9997], ["Si", 0.1679, 0.3361, 0.0014], ["Si", 0.3317, 0.6638, 0.9974], ["Si", 0.3364, 0.1704, 0.0017], ["Si", 0.4997, 0.4965, 0.0014], ["Si", 0.6676, 0.8347, 0.9989], ["Si", 0.5031, 0.9985, 0.9978], ["Si", 0.6629, 0.3303, 0.002], ["Si", 0.8334, 0.6678, 0.0009], ["Si", 0.8331, 0.1659, 0.9989], ["C", 0.1675, 0.6697, 0.0127], ["C", 0.3352, 0.0006, 0.0122], ["C", 0.1686, 0.168, 0.014], ["C", 0.3361, 0.5017, 0.014], ["C", 0.4988, 0.8313, 0.0125], ["C", 0.5002, 0.3334, 0.0162], ["C", 0.6665, 0.6666, 0.0131], ["C", 0.8351, 0.0008, 0.0135], ["C", 0.6668, 0.1656, 0.0135], ["C", 0.8339, 0.5001, 0.0125], ["C", 0.0005, 0.8368, 0.0128], ["C", 0.9986, 0.3328, 0.0138], ["Si", 0.1672, 0.6674, 0.0541], ["Si", 0.3341, 0.9996, 0.0543], ["Si", 0.1667, 0.1667, 0.0551], ["Si", 0.3342, 0.501, 0.0548], ["Si", 0.4993, 0.8326, 0.0539], ["Si", 0.4997, 0.3332, 0.0561], ["Si", 0.6661, 0.6668, 0.0547], ["Si", 0.8337, 0.0003, 0.0545], ["Si", 0.6667, 0.1659, 0.0546], ["Si", 0.8338, 0.4998, 0.0545], ["Si", 0.0001, 0.8342, 0.0546], ["Si", 0.9991, 0.3329, 0.0546], ["C", 0.1667, 0.5, 0.0686], ["C", 0.3333, 0.8333, 0.0686], ["C", 0.1667, 1.0, 0.0686], ["C", 0.3333, 0.3333, 0.0686], ["C", 0.5, 0.6667, 0.0686], ["C", 0.5, 0.1667, 0.0686], ["C", 0.6667, 0.5, 0.0686], ["C", 0.8333, 0.8333, 0.0686], ["C", 0.6667, 1.0, 0.0686], ["C", 0.8333, 0.3333, 0.0686], ["C", 0.0, 0.6667, 0.0686], ["C", 0.0, 0.1667, 0.0686], ["Si", 0.1667, 0.5, 0.1099], ["Si", 0.3333, 0.8333, 0.1099], ["Si", 0.1667, 1.0, 0.1099], ["Si", 0.3333, 0.3333, 0.1099], ["Si", 0.5, 0.6667, 0.1099], ["Si", 0.5, 0.1667, 0.1099], ["Si", 0.6667, 0.5, 0.1099], ["Si", 0.8333, 0.8333, 0.1099], ["Si", 0.6667, 1.0, 0.1099], ["Si", 0.8333, 0.3333, 0.1099], ["Si", 0.0, 0.6667, 0.1099], ["Si", 0.0, 0.1667, 0.1099], ["C", 0.1667, 0.6667, 0.1237], ["C", 0.3333, 0.0, 0.1237], ["C", 0.1667, 0.1667, 0.1237], ["C", 0.3333, 0.5, 0.1237], ["C", 0.5, 0.8333, 0.1237], ["C", 0.5, 0.3333, 0.1237], ["C", 0.6667, 0.6667, 0.1237], ["C", 0.8333, 0.0, 0.1237], ["C", 0.6667, 0.1667, 0.1237], ["C", 0.8333, 0.5, 0.1237], ["C", 0.0, 0.8333, 0.1237], ["C", 0.0, 0.3333, 0.1237], ["Si", 0.1667, 0.6667, 0.1649], ["Si", 0.3333, 0.0, 0.1649], ["Si", 0.1667, 0.1667, 0.1649], ["Si", 0.3333, 0.5, 0.1649], ["Si", 0.5, 0.8333, 0.1649], ["Si", 0.5, 0.3333, 0.1649], ["Si", 0.6667, 0.6667, 0.1649], ["Si", 0.8333, 0.0, 0.1649], ["Si", 0.6667, 0.1667, 0.1649], ["Si", 0.8333, 0.5, 0.1649], ["Si", 0.0, 0.8333, 0.1649], ["Si", 0.0, 0.3333, 0.1649], ["C", 1.0, 0.5, 0.1785], ["C", 0.1667, 0.8333, 0.1785], ["C", 0.0, 0.0, 0.1785], ["C", 0.1667, 0.3333, 0.1785], ["C", 0.3333, 0.6667, 0.1785], ["C", 0.3333, 0.1667, 0.1785], ["C", 0.5, 0.5, 0.1785], ["C", 0.6667, 0.8333, 0.1785], ["C", 0.5, 1.0, 0.1785], ["C", 0.6667, 0.3333, 0.1785], ["C", 0.8333, 0.6667, 0.1785], ["C", 0.8333, 0.1667, 0.1785], ["Si", 1.0, 0.5, 0.2198], ["Si", 0.1667, 0.8333, 0.2198], ["Si", 0.0, 0.0, 0.2198], ["Si", 0.1667, 0.3333, 0.2198], ["Si", 0.3333, 0.6667, 0.2198], ["Si", 0.3333, 0.1667, 0.2198], ["Si", 0.5, 0.5, 0.2198], ["Si", 0.6667, 0.8333, 0.2198], ["Si", 0.5, 1.0, 0.2198], ["Si", 0.6667, 0.3333, 0.2198], ["Si", 0.8333, 0.6667, 0.2198], ["Si", 0.8333, 0.1667, 0.2198], ["C", 0.1667, 0.6667, 0.2336], ["C", 0.3333, 0.0, 0.2336], ["C", 0.1667, 0.1667, 0.2336], ["C", 0.3333, 0.5, 0.2336], ["C", 0.5, 0.8333, 0.2336], ["C", 0.5, 0.3333, 0.2336], ["C", 0.6667, 0.6667, 0.2336], ["C", 0.8333, 0.0, 0.2336], ["C", 0.6667, 0.1667, 0.2336], ["C", 0.8333, 0.5, 0.2336], ["C", 0.0, 0.8333, 0.2336], ["C", 0.0, 0.3333, 0.2336], ["H", 0.1667, 0.6667, 0.2569], ["H", 0.3333, 0.0, 0.2569], ["H", 0.1667, 0.1667, 0.2569], ["H", 0.3333, 0.5, 0.2569], ["H", 0.5, 0.8333, 0.2569], ["H", 0.5, 0.3333, 0.2569], ["H", 0.6667, 0.6667, 0.2569], ["H", 0.8333, 0.0, 0.2569], ["H", 0.6667, 0.1667, 0.2569], ["H", 0.8333, 0.5, 0.2569], ["H", 0.0, 0.8333, 0.2569], ["H", 0.0, 0.3333, 0.2569], ["O", 0.5436, 0.1965, 0.7227], ["O", 0.1555, 0.8509, 0.9633], ["O", 0.8294, 0.1973, 0.6335], ["P", 0.4908, 0.4867, 0.6669], ["O", 0.8124, 0.6551, 0.6346], ["P", 0.4961, 0.7564, 0.656], ["O", 0.4196, 0.7408, 0.8626], ["O", 0.4489, 0.8202, 0.6789], ["O", 0.7394, 0.1384, 0.9031], ["O", 0.8107, 0.4944, 0.9294], ["O", 0.739, 0.5964, 0.7875], ["O", 0.4731, 0.4672, 0.6331], ["O", 0.2789, 0.0112, 0.7839], ["O", 0.0418, 0.9029, 0.7548], ["O", 0.3413, 0.1414, 0.6321], ["O", 0.1578, 0.0142, 0.9224], ["P", 0.2638, 0.3159, 0.8457], ["P", 0.3441, 0.0073, 0.6455], ["O", 0.6276, 0.3182, 0.9666], ["O", 0.6645, 0.8295, 0.7803], ["O", 0.3124, 0.6393, 0.9625], ["O", 0.5385, 0.9437, 0.7517], ["O", 0.019, 0.0319, 0.9631], ["O", 0.8669, 0.4687, 0.8172], ["O", 0.6588, 0.0587, 0.6951], ["O", 0.3256, 0.4219, 0.6776], ["O", 0.7443, 0.7393, 0.8649], ["O", 0.9333, 0.045, 0.7968], ["Hf", 0.1519, 0.4674, 0.9381], ["O", 0.5853, 0.4418, 0.8369], ["O", 0.6917, 0.3299, 0.6331], ["O", 0.0641, 0.3207, 0.6876], ["O", 0.0383, 0.888, 0.6791], ["O", 0.9438, 0.2806, 0.8086], ["Hf", 0.8654, 0.8329, 0.7804], ["O", 0.8396, 0.6824, 0.9647], ["O", 0.5692, 0.4302, 0.6822], ["O", 0.9767, 0.3672, 0.9093], ["O", 0.3592, 0.0196, 0.6772], ["O", 0.4979, 0.4425, 0.7633], ["Hf", 0.8003, 0.6039, 0.8354], ["O", 0.9115, 0.005, 0.9135], ["O", 0.5085, 0.3278, 0.9201], ["O", 0.5955, 0.2545, 0.7747], ["O", 0.8433, 0.543, 0.8727], ["O", 0.2744, 0.2885, 0.8135], ["P", 0.4984, 0.3275, 0.9518], ["O", 0.1183, 0.5194, 0.8324], ["P", 0.8577, 0.1122, 0.813], ["O", 0.9894, 0.7571, 0.92], ["P", 0.2075, 0.9969, 0.754], ["O", 0.8972, 0.0286, 0.684], ["O", 0.454, 0.1801, 0.8241], ["O", 0.1606, 0.1588, 0.6714], ["O", 0.2683, 0.9345, 0.7314], ["O", 0.1568, 0.3347, 0.6353], ["O", 0.3575, 0.1961, 0.9654], ["Hf", 0.847, 0.1666, 0.7089], ["O", 0.3341, 0.4818, 0.8495], ["O", 0.8886, 0.326, 0.8582], ["O", 0.2072, 0.8689, 0.6335], ["O", 0.0164, 0.5007, 0.9638], ["P", 0.5071, 0.2866, 0.849], ["O", 0.5915, 0.2575, 0.8715], ["O", 0.1263, 0.2308, 0.9191], ["O", 0.8019, 0.0305, 0.7444], ["O", 0.6297, 0.8464, 0.6354], ["P", 0.6635, 0.2924, 0.7446], ["O", 0.258, 0.8442, 0.9133], ["P", 0.372, 0.5992, 0.875], ["O", 0.3654, 0.6686, 0.6343], ["O", 0.3612, 0.2696, 0.8638], ["P", 0.8391, 0.6446, 0.9326], ["Hf", 0.3946, 0.2365, 0.7854], ["O", 0.984, 0.0022, 0.635], ["P", 0.0541, 0.0771, 0.9305], ["O", 0.7137, 0.0714, 0.7938], ["Hf", 0.465, 0.9864, 0.7135], ["P", 0.9647, 0.4148, 0.8297], ["P", 0.6753, 0.9632, 0.7667], ["Hf", 0.7857, 0.3646, 0.8939], ["O", 0.8271, 0.0706, 0.8447], ["O", 0.2604, 0.5334, 0.899], ["O", 0.1694, 0.3406, 0.9666], ["P", 0.1688, 0.3071, 0.6686], ["O", 0.5417, 0.6528, 0.6712], ["O", 0.6418, 0.8424, 0.904], ["O", 0.8284, 0.3308, 0.6792], ["O", 0.7171, 0.4576, 0.7395], ["O", 0.7171, 0.6877, 0.7414], ["Hf", 0.6695, 0.9943, 0.9375], ["P", 0.658, 0.5479, 0.7578], ["O", 0.797, 0.2783, 0.7395], ["O", 0.9654, 0.4686, 0.6337], ["P", 0.1546, 0.8658, 0.9296], ["O", 0.1147, 0.2377, 0.8585], ["O", 0.8207, 0.1495, 0.9636], ["P", 0.6584, 0.7217, 0.8918], ["O", 0.925, 0.7956, 0.8171], ["O", 0.7249, 0.6707, 0.9181], ["O", 0.2589, 0.1591, 0.748], ["O", 0.5051, 0.5839, 0.8895], ["Hf", 0.936, 0.1869, 0.8855], ["O", 0.5047, 0.4681, 0.9652], ["P", 0.8278, 0.3341, 0.6473], ["O", 0.5162, 0.9972, 0.9623], ["O", 0.4774, 0.0051, 0.6312], ["O", 0.6752, 0.8446, 0.9639], ["P", 0.007, 0.9988, 0.6697]]}, "definitions": "The barrier for holes is the channel's valence edge less the insulator's, and that for electrons is the insulator's conduction edge less the channel's. By our own rule, the glass's valence edge passes over one filled level for every 20 anions, which in oxides usually puts it 0.2 to 0.7 eV under the highest, and with nitrogen can put it further. Its conduction edge passes over up to as many empty levels that are spread over fewer than ten atoms.", "run_times": ["r²SCAN and HSE06 on the channel's crystal (8 atoms): 8 s on 16 vCPUs (Intel Xeon).", "melt, quench and vibrations of the glass with PET-MAD, 6 runs (107 atoms): 994 to 3,502 s each on 4 vCPUs (AMD EPYC, Intel Xeon).", "r²SCAN relaxation of the glass in the DFT code, 6 runs (107 atoms): 301 to 985 s each on 16 vCPUs (AMD EPYC, Intel Xeon).", "levels of the glass in the DFT code, once with HSE06 and twice with dielectric-dependent PBE0, 6 runs (107 atoms): 343 to 1,251 s each on 16 vCPUs (AMD EPYC, Intel Xeon).", "melt and quench of the insulator on the channel with PET-MAD, 10 runs (277 atoms): 511 to 1,901 s each on 16 vCPUs (AMD EPYC, Intel Xeon).", "r²SCAN relaxation of the stack in the DFT code, 10 runs (373 atoms): 292 to 598 s each on 16 vCPUs (Intel Xeon)."]}